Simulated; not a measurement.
{"material": "amorphous MgO on Ge", "family": "amorphous insulators on silicon, germanium and other cubic channels", "design": {"channel": "Ge", "host": "Mg", "guest": null, "share": 0.3, "nitrogen": 0}, "what": "band alignment of amorphous MgO and Ge(001), as the mean of 10 stacks", "method": "A stack is periodic, with two abrupt interfaces on Ge(001), and has no native oxide, interlayer, hydrogen or fixed charge. The insulator has just enough extra anions to take the electrons of the faces' cut bonds. The insulator was melted and quenched between the faces by the learned potential PET-MAD, with every mass set to 25 u, under restraints that keep the channel whole, its back bonds free of anions, the anions apart and the film unpolarised. Then r²SCAN relaxed it for up to about eight steps at one k-point, with the channel's inner planes held, and lined up the two sides by the potentials at their atoms. The insulator's edges are medians over 6 cells of the glass alone, which PET-MAD quenched and r²SCAN relaxed. They are from PBE0 with 1/ε∞ of exact exchange, in one snapshot of PET-MAD's zero-point and 300 K vibrations. The channel's edges are HSE06's at r²SCAN's lattice, with the valence edge raised as spin–orbit coupling raises r²SCAN's. The code is our DFT code, but for the channel's lattice and spin–orbit shift and the glass's ε∞, which are VASP's. The optical permittivity is from r²SCAN in VASP.", "check_against_measurements": {"summary": "This method failed its check, against internal photoemission from one group on 12 channels and photoemission from seven groups on silicon. Between channels, a change in the insulator's conduction edge over the channel's valence edge was 0.68 eV off (root mean square), where 0.5 was allowed and predicting no change gives 0.70. A change of insulator was 0.69 eV off for electrons, against 0.64, and 0.87 for holes, against 0.92. Without silica, both were about twice as far off as predicting no change. Against internal photoemission, the conduction edges of insulators other than silica lay 0.5 eV too low on silicon, on average, and 0.5 eV too high on germanium. Barriers for holes were 0.7 eV too high on average, and Al₂O₃'s and HfO₂'s on silicon 0.9 to 2.3 eV too high. Nine of the alloy channels weren't compared, SiGe among them. The channel's gap, which the barrier for electrons subtracts, is unchecked, as are the density, the permittivity and the bonds.", "properties": {}}, "caveats": ["The potential feels no long-range field, and it sets where the ions near the interface end up, and so the interface's dipole. Melting eight pairs again in r²SCAN moved their mean barriers by up to 0.7 eV, and the standard errors leave that out.", "A stack has a gap if r²SCAN gives it over 0.3 eV at its one k-point. The others are averaged in, and the mean is unsound if they are the majority.", "By our own rule, a cell is partly crystallised if its cations' strongest Bragg peak is over half a perfect crystal's. Glassy ones have 0.15 to 0.4 of it, and some lie between.", "The hybrid's gaps of these glasses can miss those of real films by about 2 eV either way. Silica's is 9.9 eV against a measured 8.9 (Afanas'ev and Stesmans, 2000)."], "percent_of_stacks_with_a_gap": 100.0, "channel_gap_ev": 0.618, "values": {"electron_barrier_ev": 2.415, "hole_barrier_ev": 2.627, "insulator_gap_ev": 5.66, "density_g_cm3": 2.906, "optical_permittivity": 2.899}, "standard_errors_of_sampling": {"electron_barrier_ev": 0.113, "hole_barrier_ev": 0.106, "insulator_gap_ev": 0.04, "density_g_cm3": 0.02, "optical_permittivity": 0.012}, "standard_deviation_between_stacks_ev": 0.311, "with_the_glass_edges_from": {"r2scan": {"electron_barrier_ev": 1.816, "hole_barrier_ev": 0.941}, "hse06": {"electron_barrier_ev": 1.943, "hole_barrier_ev": 1.753}, "dielectric_dependent_pbe0_at_rest": {"electron_barrier_ev": 2.534, "hole_barrier_ev": 2.795}}, "partly_crystallised_but_counted_with_the_rest": {"stacks": "0 of 10", "cells_of_the_glass": "0 of 6"}, "definitions": "The barrier for holes is the channel's valence edge less the insulator's, and that for electrons is the insulator's conduction edge less the channel's. By our own rule, the glass's valence edge passes over one filled level for every 20 anions, which in oxides usually puts it 0.2 to 0.7 eV under the highest, and with nitrogen can put it further. Its conduction edge passes over up to as many empty levels that are spread over fewer than ten atoms.", "run_times": ["r²SCAN and HSE06 on the channel's crystal in our DFT code (8 atoms): 44 s on 16 vCPUs (Intel Xeon).", "melt, quench and vibrations of the glass with PET-MAD, 6 runs (132 atoms): 2,167 to 2,276 s each on 4 vCPUs (AMD EPYC).", "r²SCAN relaxation of the glass in our DFT code, 6 runs (132 atoms): 111 to 925 s each on 16 vCPUs (AMD EPYC, Intel Xeon).", "levels of the glass in our DFT code, once with HSE06 and twice with dielectric-dependent PBE0, 6 runs (132 atoms): 323 to 548 s each on 16 vCPUs (AMD EPYC).", "melt and quench of the insulator on the channel with PET-MAD, 10 runs (264 atoms): 1,335 to 1,858 s each on 16 vCPUs (AMD EPYC).", "r²SCAN relaxation of the stack in our DFT code, 10 runs (264 atoms): 199 to 702 s each on 16 vCPUs (AMD EPYC, Intel Xeon)."]}